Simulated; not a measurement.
{"series": "Hf0.5Zr0.5O2 with 2n Y on cation sites and n anion vacancies, in a cell of 32 formula units, as a (001) film at -2% strain", "what_changes": "the number n", "about": "These values are gathered from the members' own records, and the series may have further members that aren't given here. A pair of members is compared in the methods that have both. The methods disagree on it if two put it in opposite orders, each by more than any stated margin, and it's otherwise too close to tell if one is within that margin. Signs are counted likewise. A percentage is null where the mean size is within the margin. Agreement between methods doesn't show that they're right.", "quantities": [{"quantity": "the monoclinic (P2₁/c) phase's energy over that of the polar phase in the film's named orientation, in meV per formula unit", "methods_and_checks": ["DFT, from structures that the learned potential PET-MAD proposed. Each semilocal functional has its own relaxations, and any other method is a single point on those of r²SCAN+rVV10. A film is a bulk cell, strained from its own composition's stress-free polar phase. This phase takes its lowest orientation on that plane in r²SCAN+rVV10, while the polar one that it's set against isn't turned. The other methods mostly keep that orientation, which needn't be their lowest. The nearest checks against measurements follow, for r²SCAN+rVV10. The tetragonal phase's energy over the monoclinic's at 0 K, against the heats of that change in hot HfO2 and ZrO2: 28% too high on 2 values (mark 30%); the change is 98% off. This missed our marks. Whether the dopants with which one lab found a high remanent polarisation (Y, La, Sr, Ba, Nd, Sm and Er) favour polar over monoclinic HfO2, at 6.25%, more than those with a low one (Al, Ga, In, Mg, Co and Ni): 42 of 42 pairs go the right way. This met our marks. The order within either group wasn't tested. Which way HfO2's phases move with more Y, Sr, Ba, Mg or Ce, against experiment: 5 of 6 go the right way. This met our marks. The wrong one is Mg's."], "members": [{"member": "n = 0 (Hf16Zr16O64)", "r²SCAN+rVV10": -31.1, "r²SCAN": -46.6, "PBEsol": -46.8, "LDA": -34.3, "HSE06": -52.9}, {"member": "n = 1 (Hf15Zr15Y2O63)", "r²SCAN+rVV10": -12.2, "r²SCAN": -28.9, "PBEsol": -28.8, "LDA": -14.6, "HSE06": -36.9}, {"member": "n = 2 (Hf14Zr14Y4O62)", "note": "The polar phase isn't kept in LDA.", "r²SCAN": -13.1, "PBEsol": -11.2, "HSE06": -19.9}]}, {"quantity": "the tetragonal (P4₂/nmc) phase's energy over that of the polar phase in the film's named orientation, in meV per formula unit", "methods_and_checks": ["DFT, from structures that the learned potential PET-MAD proposed. Each semilocal functional has its own relaxations, and any other method is a single point on those of r²SCAN+rVV10. A film is a bulk cell, strained from its own composition's stress-free polar phase. This phase takes its lowest orientation on that plane in r²SCAN+rVV10, while the polar one that it's set against isn't turned. The other methods mostly keep that orientation, which needn't be their lowest. The nearest checks against measurements follow, for r²SCAN+rVV10. The tetragonal phase's energy over the monoclinic's at 0 K, against the heats of that change in hot HfO2 and ZrO2: 28% too high on 2 values (mark 30%); the change is 98% off. This missed our marks. Whether the dopants with which one lab found a high remanent polarisation (Y, La, Sr, Ba, Nd, Sm and Er) favour polar over monoclinic HfO2, at 6.25%, more than those with a low one (Al, Ga, In, Mg, Co and Ni): 42 of 42 pairs go the right way. This met our marks. The order within either group wasn't tested. Which way HfO2's phases move with more Y, Sr, Ba, Mg or Ce, against experiment: 5 of 6 go the right way. This met our marks. The wrong one is Mg's."], "members": [{"member": "n = 0 (Hf16Zr16O64)", "r²SCAN+rVV10": 46.1, "r²SCAN": 49.9, "PBEsol": 42.4, "LDA": 29.5, "HSE06": 43.1}, {"member": "n = 1 (Hf15Zr15Y2O63)", "r²SCAN+rVV10": 9.7, "r²SCAN": 16.4, "PBEsol": 7.7, "LDA": -11.2, "HSE06": 11.0}, {"member": "n = 2 (Hf14Zr14Y4O62)", "note": "The polar phase isn't kept in LDA.", "r²SCAN": -17.5, "PBEsol": -25.4, "HSE06": -23.7}]}, {"quantity": "the best-oriented polar phase's energy over that of the polar phase in the film's named orientation, in meV per formula unit", "methods_and_checks": ["DFT, from structures that the learned potential PET-MAD proposed. Each semilocal functional has its own relaxations, and any other method is a single point on those of r²SCAN+rVV10. A film is a bulk cell, strained from its own composition's stress-free polar phase. This phase takes its lowest orientation on that plane in r²SCAN+rVV10, while the polar one that it's set against isn't turned. The other methods mostly keep that orientation, which needn't be their lowest. The nearest checks against measurements follow, for r²SCAN+rVV10. The tetragonal phase's energy over the monoclinic's at 0 K, against the heats of that change in hot HfO2 and ZrO2: 28% too high on 2 values (mark 30%); the change is 98% off. This missed our marks. Whether the dopants with which one lab found a high remanent polarisation (Y, La, Sr, Ba, Nd, Sm and Er) favour polar over monoclinic HfO2, at 6.25%, more than those with a low one (Al, Ga, In, Mg, Co and Ni): 42 of 42 pairs go the right way. This met our marks. The order within either group wasn't tested. Which way HfO2's phases move with more Y, Sr, Ba, Mg or Ce, against experiment: 5 of 6 go the right way. This met our marks. The wrong one is Mg's."], "members": [{"member": "n = 0 (Hf16Zr16O64)", "r²SCAN+rVV10": -23.7, "r²SCAN": -22.2, "PBEsol": -22.6, "LDA": -24.2, "HSE06": -27.1}, {"member": "n = 1 (Hf15Zr15Y2O63)", "r²SCAN+rVV10": -24.6, "r²SCAN": -23.4, "PBEsol": -23.4, "LDA": -25.1, "HSE06": -27.4}, {"member": "n = 2 (Hf14Zr14Y4O62)", "note": "The polar phase isn't kept in LDA.", "r²SCAN+rVV10": -25.0, "r²SCAN": -23.9, "PBEsol": -23.4, "HSE06": -26.8}], "agreement": {"margin": 2.0, "all methods": {"on_each_member's_sign": {"agree": 3, "disagree": 0}, "on_each_pair's_order": {"agree": 0, "disagree": 0, "too_close_to_tell": 3}}, "r²SCAN against r²SCAN+rVV10": {"on_each_member's_sign": {"agree": 3, "disagree": 0}, "on_each_pair's_order": {"agree": 0, "disagree": 0, "too_close_to_tell": 3}, "mean_difference": 1.27, "mean_absolute_difference_as_percent_of_the_mean_size": 5.2, "mean_absolute_difference_in_changes_between_members_as_percent_of_their_mean_size": null}, "PBEsol against r²SCAN+rVV10": {"on_each_member's_sign": {"agree": 3, "disagree": 0}, "on_each_pair's_order": {"agree": 0, "disagree": 0, "too_close_to_tell": 3}, "mean_absolute_difference_as_percent_of_the_mean_size": 5.3, "mean_absolute_difference_in_changes_between_members_as_percent_of_their_mean_size": null}, "HSE06 against r²SCAN+rVV10": {"on_each_member's_sign": {"agree": 3, "disagree": 0}, "on_each_pair's_order": {"agree": 0, "disagree": 0, "too_close_to_tell": 3}, "mean_difference": -2.67, "mean_absolute_difference_as_percent_of_the_mean_size": 10.9, "mean_absolute_difference_in_changes_between_members_as_percent_of_their_mean_size": null}, "LDA against r²SCAN+rVV10": {"on_each_member's_sign": {"agree": 2, "disagree": 0}, "on_each_pair's_order": {"agree": 0, "disagree": 0, "too_close_to_tell": 1}, "mean_difference": -0.5, "mean_absolute_difference_as_percent_of_the_mean_size": 2.1, "mean_absolute_difference_in_changes_between_members_as_percent_of_their_mean_size": null}}}, {"quantity": "the polar phase's gap, in eV", "methods_and_checks": ["DFT, from structures that the learned potential PET-MAD proposed. Each semilocal functional has its own relaxations, and any other method is a single point on those of r²SCAN+rVV10. A film is a bulk cell, strained from its own composition's stress-free polar phase. The gap counts a defect's level. The nearest checks against measurements follow. The HSE06 gap, against a film of Hf0.5Zr0.5O2: 6% too high on 1 value (mark 10%). This met our marks."], "members": [{"member": "n = 0 (Hf16Zr16O64)", "r²SCAN+rVV10": 4.58, "r²SCAN": 4.58, "PBEsol": 4.02, "LDA": 4.03, "HSE06": 5.72}, {"member": "n = 1 (Hf15Zr15Y2O63)", "r²SCAN+rVV10": 3.8, "r²SCAN": 3.88, "PBEsol": 3.39, "LDA": 3.36, "HSE06": 4.91}, {"member": "n = 2 (Hf14Zr14Y4O62)", "note": "The polar phase isn't kept in LDA.", "r²SCAN+rVV10": 4.26, "r²SCAN": 4.3, "PBEsol": 3.81, "HSE06": 5.4}], "agreement": {"margin": 0.03, "all methods": {"on_each_member's_sign": {"agree": 3, "disagree": 0}, "on_each_pair's_order": {"agree": 3, "disagree": 0}}, "r²SCAN against r²SCAN+rVV10": {"on_each_member's_sign": {"agree": 3, "disagree": 0}, "on_each_pair's_order": {"agree": 3, "disagree": 0}, "mean_difference": 0.04, "mean_absolute_difference_as_percent_of_the_mean_size": 0.9, "mean_absolute_difference_in_changes_between_members_as_percent_of_their_mean_size": 10.3}, "PBEsol against r²SCAN+rVV10": {"on_each_member's_sign": {"agree": 3, "disagree": 0}, "on_each_pair's_order": {"agree": 3, "disagree": 0}, "mean_difference": -0.473, "mean_absolute_difference_as_percent_of_the_mean_size": 11.2, "mean_absolute_difference_in_changes_between_members_as_percent_of_their_mean_size": 19.2}, "HSE06 against r²SCAN+rVV10": {"on_each_member's_sign": {"agree": 3, "disagree": 0}, "on_each_pair's_order": {"agree": 3, "disagree": 0}, "mean_difference": 1.13, "mean_absolute_difference_as_percent_of_the_mean_size": 26.8, "mean_absolute_difference_in_changes_between_members_as_percent_of_their_mean_size": 3.8}, "LDA against r²SCAN+rVV10": {"on_each_member's_sign": {"agree": 2, "disagree": 0}, "on_each_pair's_order": {"agree": 1, "disagree": 0}, "mean_difference": -0.495, "mean_absolute_difference_as_percent_of_the_mean_size": 11.8, "mean_absolute_difference_in_changes_between_members_as_percent_of_their_mean_size": 14.1}}}, {"quantity": "the barrier to uniform reversal by the tetragonal structure, in meV per formula unit", "methods_and_checks": ["DFT, from structures that the learned potential PET-MAD proposed. Each semilocal functional has its own relaxations, and any other method is a single point on those of r²SCAN+rVV10. A film is a bulk cell, strained from its own composition's stress-free polar phase. A barrier is its top over the starting state, so it leaves out the larger climb from any lower structure on the way. Barriers have no measured values. The nearest checks against measurements follow, for r²SCAN+rVV10. The steepest slope of a uniform reversal's energy against its polarisation, on the route where it's least, against the coercive fields along c of (111) HfO2 films with Ce, Y or Zr: 7.7 times as large on 5 values (mark 50%). This missed our marks. Films switch by nuclei and moving walls."], "members": [{"member": "n = 0 (Hf16Zr16O64)", "r²SCAN+rVV10": 66.3, "r²SCAN": 65.6, "PBEsol": 61.2, "LDA": 57.0, "HSE06": 60.9}, {"member": "n = 1 (Hf15Zr15Y2O63)", "r²SCAN+rVV10": 44.9, "r²SCAN": 45.4, "PBEsol": 41.2, "LDA": 35.5, "HSE06": 41.6}, {"member": "n = 2 (Hf14Zr14Y4O62)", "note": "No value, as the reversed state relaxed to a structure nearer to the tetragonal phase."}], "agreement": {"margin": 2.0, "all methods": {"on_each_member's_sign": {"agree": 2, "disagree": 0}, "on_each_pair's_order": {"agree": 1, "disagree": 0}}, "r²SCAN against r²SCAN+rVV10": {"on_each_member's_sign": {"agree": 2, "disagree": 0}, "on_each_pair's_order": {"agree": 1, "disagree": 0}, "mean_difference": -0.1, "mean_absolute_difference_as_percent_of_the_mean_size": 1.1, "mean_absolute_difference_in_changes_between_members_as_percent_of_their_mean_size": 5.6}, "PBEsol against r²SCAN+rVV10": {"on_each_member's_sign": {"agree": 2, "disagree": 0}, "on_each_pair's_order": {"agree": 1, "disagree": 0}, "mean_difference": -4.4, "mean_absolute_difference_as_percent_of_the_mean_size": 7.9, "mean_absolute_difference_in_changes_between_members_as_percent_of_their_mean_size": 6.5}, "LDA against r²SCAN+rVV10": {"on_each_member's_sign": {"agree": 2, "disagree": 0}, "on_each_pair's_order": {"agree": 1, "disagree": 0}, "mean_difference": -9.35, "mean_absolute_difference_as_percent_of_the_mean_size": 16.8, "mean_absolute_difference_in_changes_between_members_as_percent_of_their_mean_size": 0.5}, "HSE06 against r²SCAN+rVV10": {"on_each_member's_sign": {"agree": 2, "disagree": 0}, "on_each_pair's_order": {"agree": 1, "disagree": 0}, "mean_difference": -4.35, "mean_absolute_difference_as_percent_of_the_mean_size": 7.8, "mean_absolute_difference_in_changes_between_members_as_percent_of_their_mean_size": 9.8}}}, {"quantity": "the barrier to uniform reversal across the cation planes, in meV per formula unit", "methods_and_checks": ["DFT, from structures that the learned potential PET-MAD proposed. Each semilocal functional has its own relaxations, and any other method is a single point on those of r²SCAN+rVV10. A film is a bulk cell, strained from its own composition's stress-free polar phase. A barrier is its top over the starting state, so it leaves out the larger climb from any lower structure on the way. Barriers have no measured values. The nearest checks against measurements follow, for r²SCAN+rVV10. The steepest slope of a uniform reversal's energy against its polarisation, on the route where it's least, against the coercive fields along c of (111) HfO2 films with Ce, Y or Zr: 7.7 times as large on 5 values (mark 50%). This missed our marks. Films switch by nuclei and moving walls."], "members": [{"member": "n = 0 (Hf16Zr16O64)", "note": "Its own record lists a doubt. In LDA the band across the cation planes settled on another way than in r²SCAN+rVV10, so its top (129.6 meV per formula unit) isn't counted as this route's barrier.", "r²SCAN+rVV10": 143.3, "r²SCAN": 152.4, "PBEsol": 148.5, "HSE06": 170.1}, {"member": "n = 1 (Hf15Zr15Y2O63)", "note": "Its own record lists a doubt. In LDA the band across the cation planes settled on another way than in r²SCAN+rVV10, so its top (131.4 meV per formula unit) isn't counted as this route's barrier.", "r²SCAN+rVV10": 141.6, "r²SCAN": 146.6, "PBEsol": 143.5, "HSE06": 165.9}, {"member": "n = 2 (Hf14Zr14Y4O62)", "note": "The polar phase isn't kept in LDA.", "r²SCAN+rVV10": 149.7, "r²SCAN": 156.6, "PBEsol": 146.1, "HSE06": 169.9}], "agreement": {"margin": 2.0, "all methods": {"on_each_member's_sign": {"agree": 3, "disagree": 0}, "on_each_pair's_order": {"agree": 1, "disagree": 1, "too_close_to_tell": 1}}, "r²SCAN against r²SCAN+rVV10": {"on_each_member's_sign": {"agree": 3, "disagree": 0}, "on_each_pair's_order": {"agree": 2, "disagree": 0, "too_close_to_tell": 1}, "mean_difference": 7.0, "mean_absolute_difference_as_percent_of_the_mean_size": 4.8, "mean_absolute_difference_in_changes_between_members_as_percent_of_their_mean_size": 50.6}, "PBEsol against r²SCAN+rVV10": {"on_each_member's_sign": {"agree": 3, "disagree": 0}, "on_each_pair's_order": {"agree": 1, "disagree": 1, "too_close_to_tell": 1}, "mean_difference": 1.17, "mean_absolute_difference_as_percent_of_the_mean_size": 2.5, "mean_absolute_difference_in_changes_between_members_as_percent_of_their_mean_size": 108.6}, "HSE06 against r²SCAN+rVV10": {"on_each_member's_sign": {"agree": 3, "disagree": 0}, "on_each_pair's_order": {"agree": 1, "disagree": 0, "too_close_to_tell": 2}, "mean_difference": 23.8, "mean_absolute_difference_as_percent_of_the_mean_size": 16.4, "mean_absolute_difference_in_changes_between_members_as_percent_of_their_mean_size": 81.5}}}, {"quantity": "the barrier on the lowest free path found, in meV per formula unit", "methods_and_checks": ["DFT, from structures that the learned potential PET-MAD proposed. Each semilocal functional has its own relaxations, and any other method is a single point on those of r²SCAN+rVV10. A film is a bulk cell, strained from its own composition's stress-free polar phase. A barrier is its top over the starting state, so it leaves out the larger climb from any lower structure on the way. On a free path the rows of atoms needn't reverse in step, so its barrier depends on the cell's size. The main method is r²SCAN+rVV10. The other methods have only the saddle that is highest in the main one. Barriers have no measured values. The nearest checks against measurements follow, for r²SCAN+rVV10. The steepest slope of a uniform reversal's energy against its polarisation, on the route where it's least, against the coercive fields along c of (111) HfO2 films with Ce, Y or Zr: 7.7 times as large on 5 values (mark 50%). This missed our marks. Films switch by nuclei and moving walls."], "members": [{"member": "n = 0 (Hf16Zr16O64)", "note": "Its own record lists a doubt. In PET-MAD the free path passes through a structure 44 meV per formula unit below both polar states. The barrier that is given counts from the start, and the climb out of that structure is larger.", "r²SCAN+rVV10": 30.4, "r²SCAN": 30.1, "PBEsol": 28.1, "LDA": 31.6, "HSE06": 33.0}, {"member": "n = 1 (Hf15Zr15Y2O63)", "note": "Its own record lists a doubt. In PET-MAD the free path passes through a structure 31 meV per formula unit below both polar states. The barrier that is given counts from the start, and the climb out of that structure is larger.", "r²SCAN+rVV10": 29.5, "r²SCAN": 28.8, "PBEsol": 27.6, "LDA": 31.2, "HSE06": 31.4}, {"member": "n = 2 (Hf14Zr14Y4O62)", "note": "The polar phase isn't kept in LDA. Not every route had a reversed state to search towards.", "r²SCAN+rVV10": 51.9, "r²SCAN": 53.4, "PBEsol": 47.2, "HSE06": 53.7}], "agreement": {"margin": 2.0, "all methods": {"on_each_member's_sign": {"agree": 3, "disagree": 0}, "on_each_pair's_order": {"agree": 2, "disagree": 0, "too_close_to_tell": 1}}, "r²SCAN against r²SCAN+rVV10": {"on_each_member's_sign": {"agree": 3, "disagree": 0}, "on_each_pair's_order": {"agree": 2, "disagree": 0, "too_close_to_tell": 1}, "mean_difference": 0.167, "mean_absolute_difference_as_percent_of_the_mean_size": 2.2, "mean_absolute_difference_in_changes_between_members_as_percent_of_their_mean_size": 9.8}, "PBEsol against r²SCAN+rVV10": {"on_each_member's_sign": {"agree": 3, "disagree": 0}, "on_each_pair's_order": {"agree": 2, "disagree": 0, "too_close_to_tell": 1}, "mean_difference": -2.97, "mean_absolute_difference_as_percent_of_the_mean_size": 8.0, "mean_absolute_difference_in_changes_between_members_as_percent_of_their_mean_size": 12.5}, "HSE06 against r²SCAN+rVV10": {"on_each_member's_sign": {"agree": 3, "disagree": 0}, "on_each_pair's_order": {"agree": 2, "disagree": 0, "too_close_to_tell": 1}, "mean_difference": 2.1, "mean_absolute_difference_as_percent_of_the_mean_size": 5.6, "mean_absolute_difference_in_changes_between_members_as_percent_of_their_mean_size": 3.6}, "LDA against r²SCAN+rVV10": {"on_each_member's_sign": {"agree": 2, "disagree": 0}, "on_each_pair's_order": {"agree": 0, "disagree": 0, "too_close_to_tell": 1}, "mean_difference": 1.45, "mean_absolute_difference_as_percent_of_the_mean_size": 4.8, "mean_absolute_difference_in_changes_between_members_as_percent_of_their_mean_size": null}}}, {"quantity": "the polarisation that reverses by the tetragonal structure, in μC/cm²", "methods_and_checks": ["DFT, from structures that the learned potential PET-MAD proposed. Each semilocal functional has its own relaxations, and any other method is a single point on those of r²SCAN+rVV10. A film is a bulk cell, strained from its own composition's stress-free polar phase. The nearest checks against measurements follow, for r²SCAN+rVV10. The polarisation by the tetragonal route, against spontaneous ones inferred from Y-doped HfO2 films: 12% off on 3 values (mark 20%). This met our marks. That polarisation, against √3 times the remanent one of (111) HfO2 films with Ce, Y or Zr: 2.1 times as large on 5 values (mark 20%); the changes are 46% off; 2 of 2 go the right way. This missed our marks. A remanent value counts only the part of a film that is polar and switches."], "members": [{"member": "n = 0 (Hf16Zr16O64)", "r²SCAN+rVV10": 60.5, "r²SCAN": 58.9, "PBEsol": 60.7, "LDA": 62.1}, {"member": "n = 1 (Hf15Zr15Y2O63)", "r²SCAN+rVV10": 54.1, "r²SCAN": 52.8, "PBEsol": 54.5, "LDA": 55.3}, {"member": "n = 2 (Hf14Zr14Y4O62)", "note": "No value, as the reversed state relaxed to a structure nearer to the tetragonal phase."}], "agreement": {"margin": 0.3, "all methods": {"on_each_member's_sign": {"agree": 2, "disagree": 0}, "on_each_pair's_order": {"agree": 1, "disagree": 0}}, "r²SCAN against r²SCAN+rVV10": {"on_each_member's_sign": {"agree": 2, "disagree": 0}, "on_each_pair's_order": {"agree": 1, "disagree": 0}, "mean_difference": -1.45, "mean_absolute_difference_as_percent_of_the_mean_size": 2.5, "mean_absolute_difference_in_changes_between_members_as_percent_of_their_mean_size": 4.7}, "PBEsol against r²SCAN+rVV10": {"on_each_member's_sign": {"agree": 2, "disagree": 0}, "on_each_pair's_order": {"agree": 1, "disagree": 0}, "mean_difference": 0.3, "mean_absolute_difference_as_percent_of_the_mean_size": 0.5, "mean_absolute_difference_in_changes_between_members_as_percent_of_their_mean_size": 3.1}, "LDA against r²SCAN+rVV10": {"on_each_member's_sign": {"agree": 2, "disagree": 0}, "on_each_pair's_order": {"agree": 1, "disagree": 0}, "mean_difference": 1.4, "mean_absolute_difference_as_percent_of_the_mean_size": 2.4, "mean_absolute_difference_in_changes_between_members_as_percent_of_their_mean_size": 6.3}}}, {"quantity": "the polarisation that reverses across the cation planes, in μC/cm²", "methods_and_checks": ["DFT, from structures that the learned potential PET-MAD proposed. Each semilocal functional has its own relaxations, and any other method is a single point on those of r²SCAN+rVV10. A film is a bulk cell, strained from its own composition's stress-free polar phase. The nearest checks against measurements follow, for r²SCAN+rVV10. The polarisation by the tetragonal route, against spontaneous ones inferred from Y-doped HfO2 films: 12% off on 3 values (mark 20%). This met our marks. That polarisation, against √3 times the remanent one of (111) HfO2 films with Ce, Y or Zr: 2.1 times as large on 5 values (mark 20%); the changes are 46% off; 2 of 2 go the right way. This missed our marks. A remanent value counts only the part of a film that is polar and switches."], "members": [{"member": "n = 0 (Hf16Zr16O64)", "r²SCAN+rVV10": 65.6, "r²SCAN": 66.6, "PBEsol": 65.7, "LDA": 66.3}, {"member": "n = 1 (Hf15Zr15Y2O63)", "r²SCAN+rVV10": 65.8, "r²SCAN": 66.6, "PBEsol": 66.0, "LDA": 67.0}, {"member": "n = 2 (Hf14Zr14Y4O62)", "note": "The polar phase isn't kept in LDA.", "r²SCAN+rVV10": 74.0, "r²SCAN": 72.0, "PBEsol": 75.9}], "agreement": {"margin": 0.3, "all methods": {"on_each_member's_sign": {"agree": 3, "disagree": 0}, "on_each_pair's_order": {"agree": 2, "disagree": 0, "too_close_to_tell": 1}}, "r²SCAN against r²SCAN+rVV10": {"on_each_member's_sign": {"agree": 3, "disagree": 0}, "on_each_pair's_order": {"agree": 2, "disagree": 0, "too_close_to_tell": 1}, "mean_difference": -0.0667, "mean_absolute_difference_as_percent_of_the_mean_size": 1.9, "mean_absolute_difference_in_changes_between_members_as_percent_of_their_mean_size": 35.7}, "PBEsol against r²SCAN+rVV10": {"on_each_member's_sign": {"agree": 3, "disagree": 0}, "on_each_pair's_order": {"agree": 2, "disagree": 0, "too_close_to_tell": 1}, "mean_difference": 0.733, "mean_absolute_difference_as_percent_of_the_mean_size": 1.1, "mean_absolute_difference_in_changes_between_members_as_percent_of_their_mean_size": 21.4}, "LDA against r²SCAN+rVV10": {"on_each_member's_sign": {"agree": 2, "disagree": 0}, "on_each_pair's_order": {"agree": 0, "disagree": 0, "too_close_to_tell": 1}, "mean_difference": 0.95, "mean_absolute_difference_as_percent_of_the_mean_size": 1.4, "mean_absolute_difference_in_changes_between_members_as_percent_of_their_mean_size": null}}}]}